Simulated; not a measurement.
{"formula": "GdFe4P12", "space_group": "Im-3", "property": "magnetic moments under pressure", "method": {"name": "r²SCAN, from cells of slightly less and more volume with the shape and atoms relaxed, at 0 K", "program": "dft", "known_error": "In our tests of r²SCAN on three strongly magnetic metals, the net moment's fall with pressure was within 12% of the measured one in two of them, but three times too small in YFe₂, and in 29 crystals whose d ln m/d ln V was 1 or more, another meta-GGA found no magnetic order in half, and typically differed by a factor of two in the rest."}, "notes": ["The remaining notes are on the crystal's structure and ground state.", "r²SCAN puts the magnetic metals Cr, Fe and Co too low in energy beside many of their compounds, so one that has been made can seem unstable, most of all where that element is among its competing phases.", "r²SCAN can choose the wrong magnetic order in a metal."], "values": {"log_moment_slope_with_log_volume": 0.73, "hydrostatic_bulk_modulus_GPa": 163}, "structure": {"cell": {"a": 7.765}, "sites": [["Gd", "2a", 0, 0, 0], ["Fe", "8c", 0.25, 0.25, 0.25], ["P", "24g", 0, 0.1501, 0.3522]], "relaxed_in": "r²SCAN", "starting_structure": "a measured one from the Crystallography Open Database"}, "ground_state": {"method": "r²SCAN", "program": "dft", "energy_above_hull_meV_per_atom": 16, "magnetic_order": "ferromagnetic"}, "notes_on_the_results": {"notes": ["With 2% less and more volume (steps of 0.02 in ln V), and the shape and atoms relaxed, in the same magnetic order, the pressure changes by +3.42 and −3.11 GPa, which is a bulk modulus of 163 GPa.", "The integral of the spin density's size, which is 0.48 μB per atom, changes by −1.41% when squeezed and by +1.52% when stretched, so d ln m/d ln V is 0.73. The net moment changes by +0.039 and −0.035 μB per formula unit."]}, "run_times": {"this_property": ["r²SCAN relaxation in a fixed cell, 3 runs (17 atoms, 8×8×8 k-mesh, spin-polarised): from 14 s (1 step) to 25 s (3 steps) on 16 vCPUs (AMD EPYC), summing to 60 s."]}}